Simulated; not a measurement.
{"property": "capture of carriers at a defect's level", "host": "wurtzite GaN", "formula": "GaN", "space_group": "P6_3mc", "defect": "As on a site of N", "symbol": "As_N", "level": "(+1/0)", "series": ["Capture at the levels of As_N in wurtzite GaN", "Capture at the (+1/0) level of As_N in wurtzite GaN, alone and with a neighbouring defect", "Capture at the (+1/0) level of defects on a site of N in wurtzite GaN", "Capture at the (+1/0) level of As on an anion's site, in several hosts"], "method": "Every value is calculated by DFT, and not measured, in our plane-wave PAW DFT code. Each is under its method's name: the screened hybrid HSE06; DD-r²SCAN, which is r²SCAN with a share of 1/ε∞ = 0.184 of unscreened exact exchange; the middle-range hybrid HISS; or plain r²SCAN, whose gap is too narrow. The cell has 156 sites, on r²SCAN's lattice, with one mean-value k-point and smooth cutoffs centred on 480 eV (HSE06 and HISS) and 510 eV (DD-r²SCAN and r²SCAN). Each charge's start came from a search of many sites, shapes and spins in r²SCAN and HSE06, on an earlier build. HSE06 relaxed those starts. To find two states that a downhill path joins, one charge's structure is then given the other charge and relaxed. Each method relaxed both states at those spins, and followed each along the line through the minima, with closed shells kept unpolarised. Lower electronic states were searched for at both minima's structures, and not at the other points. The points take a looser SCF tolerance than the default, which moved a test's energy by under 0.2 meV. Where the carrier leaves its orbital on the defect, the difference of the two curves is extended as a straight line. Levels have Kumagai and Oba's correction (Phys. Rev. B 89, 195205), and count from that method's own band edges. The ions beyond the cell are added, as a second vibration that a point charge displaces, to the relaxation energies, Huang–Rhys factors, light, barriers and cross-sections. Cross-sections follow Alkauskas, Yan and Van de Walle (Phys. Rev. B 90, 075202), on each method's anharmonic curves. All take HSE06's electron–phonon coupling with the bands within 26 meV of the edge, uncorrected for the cell's charge, and a point charge's Sommerfeld factor at HSE06's harmonic mean mass. That analysis is by our own code. There is no spin–orbit coupling, dispersion term, vibrational entropy or narrowing of the gap by vibrations.", "lab_check": {"result": "This kind missed most of the marks that were set before it was compared with measurements. Only its levels passed. The figures are HSE06's, mostly for Si, Ge and GaN, and no gate oxide or silicon nitride was checked.", "levels": "Passed in HSE06 and DD-r²SCAN, and missed in the other two. 55 of 57 were found, and missed by 0.13 eV on average (10% of the gap), and by up to 0.67. DD-r²SCAN's missed by 0.13, HISS's by 0.18 and r²SCAN's by 0.28. Differences within a host missed by 0.14 eV, which is 90% of their mean size, though those over 0.2 eV had the right sign in 93% of pairs. The only three in oxides (Ga₂O₃ and ZnO) were all about 0.4 eV too shallow (34 to 71% of their depth). HSE06's gaps of GaN and AlN are 8% too narrow, and the other hybrids' 5 to 16% too wide. Oxides' gaps may be further off.", "relaxation_energies": "Missed. 20 were too large by 0.17 eV on average (53% of the measured mean), as an offset and not a factor, and the other hybrids' were larger still. In GaN about 0.07 eV of that comes from how the measured ones are defined. Changes within a host were good to 28%, and those over 0.1 eV had the right sign in 96% of pairs. Ten phonon energies were 37% too low, largely as they leave out the ions beyond the cell.", "light": "Missed. All 16 energies were too low, by 0.45 eV on average (17%; DD-r²SCAN's missed by 12% and HISS's by 11%) and by up to 1.3 in ZnO, though changes over 0.2 eV within a host all had the right sign. Ten widths in GaN were within 11% on average, but their order was unreliable.", "cross_sections": "Missed badly. 30 of 44 got a value. The 16 that release under three times their relaxation energy were off by a median factor of 10, and by up to 10⁵. The other 14 were off by a median factor of about 6,000, and by up to 10¹⁰ or more, nearly all too low, as were all 7 at attractive centres.", "barriers": "Missed. The cross-sections' own had a value for only 11, which missed by 0.02 eV on average, or as much as their size. Of the 16 classical barriers on the curves, 8 were under 0.1 eV, and the rest were 0.12 to 2.3 eV. So a high barrier or a small cross-section here doesn't show that the real capture is slow."}, "known_error": "A random sample, of 69 levels of 25 defects, was repeated in HSE06 in a cell about twice as large, at one k-point. In gaps over 2 eV the levels moved by 0.3% of the gap on average, the relaxation energies by 1.5% of their mean and the barriers by 5% of theirs. In narrower gaps those were 1.3%, 7% and 27%, the last mostly in a few cases. Cross-sections typically moved under twofold, but at worst by over 10⁵ (in Ge). By the later, fuller set of those repeats, about one in nine distances between the minima, and one in seven Huang–Rhys factors, moved by 10% or more. Searching 26 crossings in all coordinates changed their barriers by about 20% of their mean, and lowered 5 by over 0.1 eV. In a small cell, VASP's HSE06 repeated 172 sums of the two relaxation energies to 0.3% of their mean in the wider gaps, and to 0.5% in the narrower. In one more it ended in another electronic state, and was 55% higher. A barrier that rests on an extended curve is rough. Searching 61 defects again, with three times the random moves, found a lower state at 7 of their 183 stable charges (4%).", "definitions": "Q is the mass-weighted distance along the straight line from the higher charge's minimum (x = 0) to the lower's (x = 1). A charge's relaxation energy is its energy at the other's structure above its own minimum. Its phonon energy is from the cell's curvature along Q about that minimum, and its Huang–Rhys factor counts the phonons in its relaxation. A barrier on the curves is the least classical energy at which the two states meet, with the carrier at its band's edge. Tunnelling or a crossing off the line can make a real activation energy far lower, and a repulsive centre's field adds to it. Marcus's is (released − λ)²/4λ, for the mean relaxation energy λ, where the two are within twofold. A capture is inverted if it releases more than the final charge's relaxation energy. Light's energies are vertical ones, between the level and that band's edge. They're given where they lie in the gap and both charges keep the carrier on the defect, and don't show that it glows. A width is at half height, for a Gaussian. It takes one vibration along the line for all those in the cell, and so is narrower than they would give wherever soft and stiff ones both take part. A cross-section is for direct capture by many phonons alone, into one final structure, and is the coefficient over √(3kT/m), with the density-of-states mass. It leaves out capture through excited or hydrogen-like states, other vibrations, Auger capture and light, so a real one can be far larger. The carrier is taken to be in its band, though many oxides trap holes by themselves. A host's atom between the sites, with an empty site beside it, has sometimes just swung aside by about 1 Å, with its bonds whole. A small v is a vacancy.", "band_gap_eV": {"HSE06": 3.21, "DD-r²SCAN": 3.69, "HISS": 4.06, "r²SCAN": 2.36}, "level_above_valence_band_eV": {"HSE06": 0.41, "DD-r²SCAN": 0.6, "HISS": 0.62, "r²SCAN": 0.06}, "distance_between_the_minima_u½Å": {"HSE06": 1.39, "DD-r²SCAN": 1.4, "HISS": 1.49, "r²SCAN": 1.06}, "longest_move_of_an_atom_Å": {"HSE06": 0.08, "DD-r²SCAN": 0.08, "HISS": 0.1, "r²SCAN": 0.06}, "part_of_each_relaxation_energy_from_ions_beyond_the_cell_eV": 0.14, "states": [{"charge": 1, "net_spin_μB": 1, "structure_in_HSE06": "One As lies on a 4-fold site of N, with 4 Ga at 2.28 to 2.36 Å.", "relaxation_is_a_rough_one_from_an_extended_curve_in": "r²SCAN", "relaxation_energy_eV": {"HSE06": 0.4, "DD-r²SCAN": 0.41, "HISS": 0.5, "r²SCAN": 0.26}, "phonon_energy_meV": {"HSE06": 34, "DD-r²SCAN": 34, "HISS": 36, "r²SCAN": 30}, "Huang_Rhys_factor": {"HSE06": 9.0, "DD-r²SCAN": 9.2, "HISS": 11.0, "r²SCAN": 5.5}}, {"charge": 0, "net_spin_μB": 0, "structure_in_HSE06": "One As lies on a 4-fold site of N, with 4 Ga at 2.26 to 2.27 Å.", "relaxation_energy_eV": {"HSE06": 0.48, "DD-r²SCAN": 0.5, "HISS": 0.59, "r²SCAN": 0.33}, "phonon_energy_meV": {"HSE06": 39, "DD-r²SCAN": 40, "HISS": 43, "r²SCAN": 38}, "Huang_Rhys_factor": {"HSE06": 10.0, "DD-r²SCAN": 10.0, "HISS": 12.0, "r²SCAN": 6.6}}], "electron_capture": {"reaction": "As_N(+1) + e⁻ → As_N(0)", "centre": "attractive", "energy_released_eV": {"HSE06": 2.8, "DD-r²SCAN": 3.09, "HISS": 3.44, "r²SCAN": 2.3}, "barrier_on_the_curves_eV": {"DD-r²SCAN": "over 2.5", "HISS": "over 2.5"}, "Marcus's_barrier_eV": {"HSE06": "over 2.5", "DD-r²SCAN": "over 2.5", "HISS": "over 2.5", "r²SCAN": "over 2.5"}, "emitted_light_eV": {"HSE06": 2.32, "DD-r²SCAN": 2.59, "HISS": 2.84, "r²SCAN": 1.97}, "its_width_at_0_K_eV": {"HSE06": 0.39, "DD-r²SCAN": 0.4, "HISS": 0.43, "r²SCAN": 0.35}, "absorbed_light_that_frees_the_carrier_eV": {"HSE06": 3.2, "DD-r²SCAN": 3.49, "HISS": 3.93}, "doubts_on_the_cross_section": "In HSE06 the capture releases over three times its relaxation energy, where one vibration gives far too little, and other routes usually take over. The coupling along the line is very weak, as it is where symmetry forbids it, so other vibrations, or a band just past the edge, may carry the capture. An attractive centre often captures much faster through its hydrogen-like states.", "direct_multiphonon_cross_section_at_300_K_cm²": {"HSE06": "under 1e-24", "DD-r²SCAN": "under 1e-24", "HISS": "under 1e-24", "r²SCAN": "under 1e-24"}, "in_HSE06": {"coupling_eV_per_u½Å": 0.0013, "coupling_taken_at": "As_N(0)", "Sommerfeld_factor_at_300_K": 7.4}}, "hole_capture": {"reaction": "As_N(0) + h⁺ → As_N(+1)", "centre": "neutral", "energy_released_eV": {"HSE06": 0.41, "DD-r²SCAN": 0.6, "HISS": 0.62, "r²SCAN": 0.06}, "barrier_rests_on_an_extended_curve_in": "DD-r²SCAN and HISS", "barrier_on_the_curves_eV": {"HSE06": 0.0, "DD-r²SCAN": 0.03, "HISS": 0.01, "r²SCAN": 0.04}, "Marcus's_barrier_eV": {"HSE06": 0.0, "DD-r²SCAN": 0.01, "HISS": 0.0, "r²SCAN": 0.05}, "emitted_light_eV": {"DD-r²SCAN": 0.2, "HISS": 0.13}, "absorbed_light_that_frees_the_carrier_eV": {"HSE06": 0.89, "DD-r²SCAN": 1.1, "HISS": 1.22, "r²SCAN": 0.4}, "doubts_on_the_cross_section": "A value over 3.2e-14 cm² passes what s-wave scattering allows at 300 K, so it only shows that the capture is very fast.", "direct_multiphonon_cross_section_at_300_K_cm²": {"HSE06": 6.3e-14, "DD-r²SCAN": 3.4e-14, "HISS": 5.4e-14, "r²SCAN": 9e-15}, "its_range_among_the_hybrids_in_decades": 0.3, "in_HSE06": {"coupling_eV_per_u½Å": 0.085, "coupling_taken_at": "As_N(+1)", "Sommerfeld_factor_at_300_K": 1.0, "coefficient_at_300_K_cm³_per_s": 6.3e-07, "cross_section_cm²": {"150 K": 9.4e-14, "450 K": 4.7e-14}, "its_activation_energy_near_300_K_eV": -0.02}}, "agreement_between_methods": {"the_level_lies": {"in the gap's lower half": "HSE06, DD-r²SCAN, HISS and r²SCAN"}, "the_lower_barrier_on_the_curves_is": {"the hole's": "HSE06, DD-r²SCAN, HISS and r²SCAN"}, "the_electron's_capture_is": {"inverted": "HSE06, DD-r²SCAN, HISS and r²SCAN"}, "the_hole's_capture_is": {"inverted": "HSE06, DD-r²SCAN and HISS", "not inverted": "r²SCAN"}, "range_of_λ_among_the_hybrids_as_percent_of_its_mean": 22}, "atoms_in_HSE06": {"orbital_that_takes_the_carrier": "By Löwdin's projections at x = 0.5 and one k-point, which can make like atoms differ, it has 35% on As1 (mostly p), 8% on N2 (mostly p), 7% on N1 (mostly p) and 6% on Ga4 (mostly p), and 10% on the half of the atoms that is furthest from the defect.", "bonds_and_near_distances_that_change_most_Å_from_+1_to_0": ["Ga4–As1 2.359 → 2.257", "Ga3–As1 2.310 → 2.257", "Ga6–N2 1.974 → 1.924", "N1–Ga5 1.963 → 1.923", "Ga4–N4 1.899 → 1.938", "Ga4–N3 1.899 → 1.933"], "columns": "atom | place at x = 0, in Å from the defect's middle | move to x = 1, in Å | moments at x = 0 and 1, in μB | Bader charges likewise", "nearest_atoms": ["As1 | 0.00 0.00 0.00 | 0.01 0.02 0.03 | 0.36 0.00 | -0.80 -1.05", "Ga1 | 0.04 -2.13 0.82 | -0.02 0.03 -0.02 | 0.01 0.00 | 1.51 1.49", "Ga2 | 0.01 0.01 -2.29 | 0.00 0.01 0.05 | 0.01 0.00 | 1.53 1.51", "Ga3 | -1.83 1.14 0.84 | 0.00 -0.06 -0.04 | 0.04 0.00 | 1.51 1.49", "Ga4 | 1.89 1.13 0.85 | -0.04 -0.05 -0.05 | 0.08 0.00 | 1.51 1.49", "N1 | -3.20 0.03 0.05 | -0.07 0.00 0.00 | 0.08 0.00 | -1.64 -1.68", "N2 | 3.23 0.02 0.05 | 0.07 0.01 0.00 | 0.09 0.00 | -1.64 -1.68", "N3 | 1.64 2.84 0.05 | 0.03 0.01 0.01 | 0.05 0.00 | -1.66 -1.68", "N4 | 1.64 0.96 2.72 | 0.01 0.01 0.00 | 0.04 0.00 | -1.66 -1.68", "Ga5 | -4.82 0.94 0.69 | -0.02 0.00 0.00 | 0.01 0.00 | 1.68 1.69", "Ga6 | 4.85 0.95 0.70 | 0.01 0.00 0.00 | 0.01 0.00 | 1.68 1.69"]}, "curves_in_HSE06": {"columns": "x | Q in u½Å | the cell's energy in eV above its own minimum, of As_N(+1) | of As_N(0). Brackets mark a point that the curve leaves out, as one charge's electrons are changing their state there or before it, and a dash one that wasn't obtained.", "points": ["-3.18 | -4.42 | 2.589 | 5.213", "-2.31 | -3.22 | 1.393 | 3.405", "-1.51 | -2.09 | 0.597 | 2.017", "-0.73 | -1.02 | 0.142 | 0.994", "0.00 | 0.00 | 0.000 | 0.341", "0.25 | 0.35 | 0.016 | 0.194", "0.50 | 0.70 | 0.065 | 0.087", "0.75 | 1.04 | 0.144 | 0.022", "1.00 | 1.39 | 0.252 | 0.000", "1.63 | 2.27 | (0.582) | 0.145", "2.28 | 3.17 | – | 0.609", "2.93 | 4.07 | – | 1.409", "3.59 | 4.99 | – | 2.610"]}, "host_crystal": {"primitive_cell_Å": ["3.1839 0.0000 0.0000", "-1.5920 2.7574 0.0000", "0.0000 0.0000 5.1846"], "supercell_matrix": [[3, -1, 1], [-2, -3, 2], [1, -2, -2]], "nearest_image_Å": 12.6, "means_over_directions_in_r²SCAN": {"optical_permittivity": 5.43, "static_permittivity": 9.95, "mean_longitudinal_optical_phonon_meV": 91}, "masses_of_one_band_and_valley_in_HSE06": {"electron": {"density_of_states": 0.2, "harmonic_mean": 0.2}, "hole": {"density_of_states": 1.4, "harmonic_mean": 0.51}}}, "run_times": ["HSE06 relaxation and search for lower electronic states in our DFT code, 3 runs (156 atoms): 21 to 31 s each on one H200.", "HSE06 in our DFT code: both charges' relaxations, the points of both curves, and the searches for lower electronic states (156 atoms): 167 s on one H200.", "HSE06 relaxation of the perfect supercell, and band edges in the primitive cell, in our DFT code (156 atoms): 19 s on one H200.", "HSE06 electron–phonon couplings with the band edges in our DFT code (156 atoms): 115 s on one H200.", "DD-r²SCAN in our DFT code: both charges' relaxations, the points of both curves, and the searches for lower electronic states (156 atoms): 226 s on one H200.", "DD-r²SCAN relaxation of the perfect supercell, and band edges in the primitive cell, in our DFT code (156 atoms): 17 s on one H200.", "HISS in our DFT code: both charges' relaxations, the points of both curves, and the searches for lower electronic states (156 atoms): 285 s on one H200.", "HISS relaxation of the perfect supercell, and band edges in the primitive cell, in our DFT code (156 atoms): 28 s on one H200.", "r²SCAN in our DFT code: both charges' relaxations, the points of both curves, and the searches for lower electronic states (156 atoms): 427 s on 32 vCPUs (AMD EPYC).", "r²SCAN relaxation of the perfect supercell, and band edges in the primitive cell, in our DFT code (156 atoms): 12 s on one H200."]}